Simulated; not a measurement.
{"formula": "LaAuGa5", "space_group": "P4/mmm", "property": "electric field gradients and quadrupole couplings", "method": {"name": "r²SCAN", "program": "dft", "known_error": "These runs use's own PAW data, which differ from the ground state's."}, "notes": ["The gradients are for atoms at rest. Vzz is the tensor's principal value of largest size. A coupling is the size of eQVzz/h, for the isotope's tabulated quadrupole moment Q (Stone, IAEA, INDC(NDS)-0833, 2021). A site's number counts its element's sites in the structure's order.", "Spin–orbit coupling is left out, which can move the gradients at and beside Au. In our tests it moved some heavy elements' by next to nothing, and Bi's in Bi₂Se₃ by over half."], "caution": "Some of these results are doubtful; see the notes after them.", "structure": {"cell": {"a": 4.522, "c": 7.05}, "sites": [["La", "1a", 0, 0, 0], ["Au", "1b", 0, 0, 0.5], ["Ga", "1c", 0.5, 0.5, 0], ["Ga", "4i", 0, 0.5, 0.2984]], "relaxed_in": "r²SCAN", "starting_structure": "a calculated one from the Alexandria database"}, "values": {"sites": {"La": {"Vzz_1e21_V_per_m2": 0.64, "asymmetry": 0.0, "isotope": "139La", "quadrupole_coupling_size_MHz": 3.21, "highest_NQR_line_MHz": 0.688}, "Au": {"Vzz_1e21_V_per_m2": -1.74, "asymmetry": 0.0, "Vzz_axis": "along c", "isotope": "197Au", "quadrupole_coupling_size_MHz": 23.0, "highest_NQR_line_MHz": 11.5}, "Ga1": {"Vzz_1e21_V_per_m2": 4.46, "asymmetry": 0.0, "isotope": "69Ga", "quadrupole_coupling_size_MHz": 18.5, "highest_NQR_line_MHz": 9.23}, "Ga2": {"Vzz_1e21_V_per_m2": 10.1, "asymmetry": 0.04, "isotope": "69Ga", "quadrupole_coupling_size_MHz": 41.7, "highest_NQR_line_MHz": 20.8}}}, "ground_state": {"method": "r²SCAN", "program": "dft", "energy_above_hull_meV_per_atom": 160, "magnetic_order": "none"}, "notes_on_the_results": {"notes": ["By Löwdin's projections in the DFT code, Au's d orbitals hold 9.46 electrons, and dxy + dx²−y² − (dxz + dyz)/2 − dz² is −0.02, with z along the axis of Vzz. These counts move charge from anions to cations, so they compare only between sites with like neighbours, and to about 0.03 electron. A positive imbalance makes Vzz more positive, but uneven p orbitals, which aren't counted, often outweigh it.", "The gradient at Au is less sure than the known error says. Those of linear gold(I) were 11 to 38% too small, and those of square-planar gold(III) up to 1.9 mm/s off, most of all where the measured one is near zero.", "At La, Ga1 and Ga2, a coarser mesh of k-points may change the gradient by up to a quarter, or by 0.04 × 10²¹ V/m² where it is small."]}, "run_times": {"this_property": ["r²SCAN single point with electric field gradients (7 atoms, 2,592 k-points): 70 s on 4 vCPUs (Intel Xeon).", "r²SCAN single point with electric field gradients on a coarser k-mesh as a check (7 atoms, 1,280 k-points): 37 s on 4 vCPUs (Intel Xeon).", "r²SCAN single point (7 atoms, 640 k-points): 15 s on 4 vCPUs (Intel Xeon).", "Together these used 8.1 vCPU-minutes."]}}